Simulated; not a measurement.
{"formula": "V3O4F2", "space_group": "P-1", "property": "refractive index and optical absorption", "method": {"name": "r²SCAN+U by independent particles, moved to HSE06's gap, without excitons, local fields, phonons or spin–orbit coupling", "program": "dft", "known_error": "We have no test on magnets, and in our tests on 54 other crystals with direct gaps over 1.2 eV, it missed the refractive index measured below the gap by 3% on average."}, "notes": ["HSE06 can hold up moments and open a false gap in a compound that is really a metal, as many with one d electron or a mixed valence are.", "The onsets share the error of HSE06's gap. In our tests on seven magnetic oxides of Ti or V, HSE06's gap was 0.9 to 2.2 eV wider than the measured one.", "Coordinates of k are in the reciprocal axes of the conventional cell.", "The remaining notes are on the crystal's structure and ground state.", "In our tests on oxides, the gap in r²SCAN with a U missed measured ones by 0.5 eV on average, and was about as often too wide as too narrow.", "r²SCAN+U can choose the wrong magnetic order, or give one to a crystal that really has none."], "caution": "Some of these results are doubtful; see the notes after them.", "values": {"refractive_index_at_long_wavelengths": 2.38, "electronic_permittivity": 5.66, "refractive_index_at_589_nm": 2.98, "refractive_index_at_589_nm_by_polarisation": {"at 29° from a": 2.57, "at 33° from b": 3.17, "at 22° from c": 3.19}, "birefringence_at_long_wavelengths": 0.315, "birefringence_at_589_nm": 0.622, "abbe_number": null, "onset_of_direct_absorption_at_1_per_μm_eV": 1.85, "onset_above_band_gap_eV": 0.08, "onset_of_direct_absorption_at_10_per_μm_eV": 2.01, "direct_absorption_at_589_nm_per_μm": 17, "efficiency_of_an_ideal_solar_cell_0.5_μm_thick_by_direct_absorption_percent": 24.5}, "structure": {"cell": {"a": 4.572, "b": 5.524, "c": 7.591, "alpha": 86.08, "beta": 89.93, "gamma": 90.05}, "sites": [["V", "1a", 0, 0, 0], ["V", "1e", 0.5, 0.5, 0], ["V", "2i", 0.0323, 0.6766, 0.3331], ["V", "2i", 0.448, 0.1754, 0.3441], ["O", "2i", 0.1894, 0.7016, 0.1033], ["O", "2i", 0.2102, 0.3729, 0.4396], ["O", "2i", 0.3001, 0.8813, 0.4396], ["O", "2i", 0.3105, 0.2003, 0.1099], ["F", "2i", 0.2082, 0.0253, 0.7618], ["F", "2i", 0.2972, 0.5362, 0.7592]], "relaxed_in": "r²SCAN+U (U = 1 eV on V)", "starting_structure": "a calculated one from the Materials Project"}, "ground_state": {"method": "r²SCAN+U", "program": "dft", "energy_above_hull_meV_per_atom": 18, "magnetic_order": "ferromagnetic"}, "notes_on_the_results": {"notes": ["Every transition is moved up by 1.23 eV, which makes the least direct gap 1.82 eV, as in HSE06. The band gap in HSE06 is 1.76 eV, and without phonons nothing is absorbed between the two.", "The transition across r²SCAN+U's least direct gap, at a point near k = (0.1, −0.08, 0.41), is weak: its Kane energy 2|p|²/m is 0.03 eV, as a mean over polarisations. No transition at that point up to 3.0 eV higher has a mean Kane energy of 1 eV.", "Some polarisation reaches 1 per μm at 1.82 eV, and at 1.94 eV all of them do, a spread of 0.12 eV. The first polarisation lies nearly perpendicular to the ab plane and the last at 43° from b, 79° apart.", "Up to 9 eV, the mean ε₂, smoothed by 0.1 eV, has peaks of 4.6 at 2.2 eV and 4.1 at 5.9 eV.", "Light of 589 nm lies above the direct gap, so the index there is the real part of a complex one, which we haven't tested and which can change fast with the wavelength. The mean index doesn't rise from 656 nm to 486, where it is 2.96 and 2.36, so it has no Abbe number.", "Sunlight (AM1.5G) offers 20.7 mA/cm² above the band gap of 1.76 eV, of which a film 500 nm thick on a mirror, with no reflection at its front, absorbs 18.2 by direct transitions. With only the radiative loss of a perfect absorber with that gap, a film's efficiency would be 24.5%. That is as uncertain as the absorption near the edge.", "The shift exceeds the gap that it corrects, so the strength of the absorption near the edge is uncertain. Where that absorption is strong, the index is uncertain too, even at long wavelengths. In a magnet one shift for all transitions is crude, and those within an ion's own shell, which colour many such crystals, are missing.", "The remaining notes are on the crystal's structure and ground state.", "Another structure of this formula, one from the Materials Project in space group Pmn2_1, lies 17 meV per atom below the crystal."]}, "run_times": {"this_property": ["HSE06 single point with band energies (18 atoms, 40 k-points, bands at 8 k-points, spin-polarised): 60 s on 16 vCPUs (AMD EPYC).", "r²SCAN+U single point with independent-particle optics (18 atoms, 192 k-points, 158 bands, k·p interpolation between the k-points, spin-polarised): 68 s on 16 vCPUs (AMD EPYC).", "r²SCAN+U single point with independent-particle optics (18 atoms, 192 k-points, 1 k-point for the optics, 53 empty bands, spin-polarised): 91 s on 16 vCPUs (AMD EPYC).", "Together these used 58 vCPU-minutes."]}}